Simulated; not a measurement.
{"formula": "Eu2H3Br", "space_group": "P-3m1", "property": "magnetocrystalline anisotropy and orbital moments", "method": {"name": "r²SCAN with spin–orbit coupling, in the projected form, by second variation, and then self-consistently", "program": "dft", "known_error": "On insulators of Gd and Eu in our tests, the results that passed our checks missed the measured anisotropy by up to 0.4 meV for each such atom. r²SCAN has no unique form for spins that can tilt. On 60 random magnets with small cells, in the DFT code but with older PAW data and coarser k-meshes, the spin–orbit part in its multicollinear form, which we trust less, differed from the projected form's by a median of 21%, and had the other sign for 6."}, "notes": ["These values belong to the calculated collinear order, which may well not be the real one, and another order would have others.", "A half-filled f shell has next to no orbital moment, so its own anisotropy is small. In our tests on gadolinium and on compounds of it and of europium, the results that passed our checks missed the measured anisotropy by up to 0.4 meV for each such atom in insulators, in r²SCAN, and by up to 1.8 in metals, in PBEsol. Semilocal functionals put europium's filled f levels too high, so where they come near the Fermi level the miss can be larger. In our tests on its compounds they mostly came so near that no result passed them.", "The anisotropy is for 0 K, and includes the dipolar energy. We haven't tested the orbital moments against measurements.", "The remaining notes are on the crystal's structure and ground state.", "r²SCAN can make the volume of a compound of divalent Eu 5% too small.", "r²SCAN puts europium's filled 4f states too high, so the real gap may be much wider than r²SCAN's.", "r²SCAN can choose the wrong magnetic order, or give one to a crystal that really has none."], "caution": "The crystal's structure or ground state is in some doubt; see the notes after the results.", "structure": {"cell": {"a": 4.06, "c": 7.079}, "sites": [["Eu", "2d", "1/3", "2/3", 0.1902], ["H", "1a", 0, 0, 0], ["H", "2d", "1/3", "2/3", 0.8522], ["Br", "1b", 0, 0, 0.5]], "relaxed_in": "r²SCAN", "starting_structure": "a calculated one from the Materials Project"}, "values": {"anisotropy_constant_MJ_per_m3": -2.61, "anisotropy_energy_meV_per_magnetic_atom": -0.82, "easy_plane_at_right_angles_to": "c", "direction_is_clear_of_the_known_error": true, "field_that_turns_it_out_of_the_plane_T": 4.1, "spin_magnetisation_T": 1.61, "orbital_moments_μB": {"spins along c": {"Eu": -0.037}, "spins along a": {"Eu": -0.051}}}, "ground_state": {"method": "r²SCAN", "program": "dft", "energy_above_hull_meV_per_atom": 0, "magnetic_order": "ferromagnetic", "kind_of_order_is_decided_in_this_method": false}, "notes_on_the_results": {"notes": ["Spin–orbit coupling is added to the collinear state by second variation, and then self-consistently. In r²SCAN the spin moments within atomic spheres are Eu 6.66 μB. Without spin–orbit coupling, and on a rough k-mesh, the gap is about 0.4 eV. With the coupling, the narrowest in the self-consistent runs is 0.27 eV.", "The spins lie in the plane at right angles to c. Along c they cost 0.82 meV per magnetic atom more, so K = −2.61 MJ/m³, to within about 0.01 from the k-points and their smearing.", "In meV per magnetic atom, the energy along a less that along c is made of −0.75 from spin–orbit coupling in second variation, −0.04 from making it self-consistent and −0.04 from the dipolar fields between the atoms (without a sample's shape). Half the change in each element's spin–orbit energy is Eu −0.78, H +0.00, Br +0.00. That splits what two elements cause together equally between them, and would add up to the first part if second order were exact.", "Orbital moments are means over a site's atoms, projected on orthogonalised (Löwdin) atomic orbitals, in second variation, and positive where parallel to the atom's spin.", "As a magnet it has no easy axis, and so no magnetic hardness.", "The dipolar part is summed over the spin density of the run without spin–orbit coupling. It leaves out each atom's field on itself, taking an atom to be all the points that lie nearest to it. With touching spheres as the atoms, it would be −0.03 meV per magnetic atom, in place of −0.04.", "In its projected form, r²SCAN sees the spin density only along the direction that is being tested, so a tilt of the spins away from that direction has no exchange field.", "The finest k-mesh has 1,568 points, with a smearing of 0.05 eV. The directions are compared by their free energies at that smearing. The PAW data and the cutoff, of 561 eV, are the defaults of the DFT code.", "The remaining notes are on the crystal's structure and ground state.", "The magnetic order is undecided, since the lowest states are too close to rank with confidence.", "The gap depends on the order: in r²SCAN and on the same k-points, another state, with opposed spins and no net moment, has a gap that is 0.27 eV wider."]}, "run_times": {"this_property": ["r²SCAN single point (6 atoms, 196 k-points, spin-polarised): 4 s on 8 vCPUs (Intel Xeon).", "NumPy and SciPy, dipolar sum over the spin density: 2 s on 8 vCPUs (Intel Xeon).", "r²SCAN single point with force-theorem magnetic anisotropy, continued from the converged state (6 atoms, 196 k-points, 1,568-point k-mesh for the non-self-consistent bands, spin-polarised): 25 s on 8 vCPUs (Intel Xeon).", "r²SCAN+SOC single point, 2 runs (6 atoms, 1,568 k-points, non-collinear): 29 to 55 s each on 8 vCPUs (Intel Xeon).", "Together these used 15 vCPU-minutes."]}}